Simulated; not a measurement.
{"formula": "Sr3In2N4", "space_group": "C2/c", "property": "electric field gradients and quadrupole couplings", "method": {"name": "r²SCAN", "program": "dft", "known_error": "In our tests on 74 crystals, 83 quadrupole couplings of various elements lay typically 10% from the measured ones, and within 25% four times in five, though small ones can be far off."}, "notes": ["The gradients are for atoms at rest. Vzz is the tensor's principal value of largest size. A coupling is the size of eQVzz/h, for the isotope's tabulated quadrupole moment Q (Stone, IAEA, INDC(NDS)-0833, 2021). A site's number counts its element's sites in the structure's order.", "Spin–orbit coupling is left out, which can move the gradients at and beside In. In our tests it moved some heavy elements' by next to nothing, and Bi's in Bi₂Se₃ by over half.", "The remaining notes are on the crystal's structure and ground state.", "The gap in r²SCAN is typically 20 to 30% too narrow, by our tests."], "caution": "Some of these results are doubtful; see the notes after them.", "structure": {"cell": {"a": 11.507, "b": 9.126, "c": 6.096, "beta": 90.76}, "sites": [["Sr", "4e", 0, 0.1042, 0.25], ["Sr", "8f", 0.1141, 0.3634, 0.5511], ["In", "8f", 0.2037, 0.1189, 0.8994], ["N", "8f", 0.1134, 0.3277, 0.0128], ["N", "8f", 0.1555, 0.0862, 0.5574]], "relaxed_in": "r²SCAN", "starting_structure": "a calculated one from the Alexandria database"}, "values": {"sites": {"Sr1": {"Vzz_1e21_V_per_m2": -5.58, "asymmetry": 0.89, "isotope": "87Sr", "quadrupole_coupling_size_MHz": 41.2, "highest_NQR_line_MHz": 6.4}, "Sr2": {"Vzz_1e21_V_per_m2": 6.94, "asymmetry": 0.12, "isotope": "87Sr", "quadrupole_coupling_size_MHz": 51.2, "highest_NQR_line_MHz": 8.53}, "In": {"Vzz_1e21_V_per_m2": 6.36, "asymmetry": 0.47, "Vzz_axis": "at 75° to its shortest bond (to N)", "isotope": "115In", "quadrupole_coupling_size_MHz": 119, "highest_NQR_line_MHz": 19.4}, "N1": {"Vzz_1e21_V_per_m2": -3.12, "asymmetry": 0.2, "isotope": "14N", "quadrupole_coupling_size_MHz": 1.54, "highest_NQR_line_MHz": 1.23}, "N2": {"Vzz_1e21_V_per_m2": 3.94, "asymmetry": 0.67, "isotope": "14N", "quadrupole_coupling_size_MHz": 1.95, "highest_NQR_line_MHz": 1.79}}}, "ground_state": {"method": "r²SCAN", "program": "dft", "energy_above_hull_meV_per_atom": 110, "magnetic_order": "none"}, "notes_on_the_results": {"notes": ["By Löwdin's projections, In's p orbital along the axis of Vzz holds 0.50 electrons, and the two across it 0.50 each on average. These counts move charge from anions to cations, so they compare only between sites with like neighbours, and to about 0.03 electron. In our tests an imbalance of under 0.2 electron followed the gradient poorly.", "Where the asymmetry is near 1, Vzz's sign and axis say little.", "The remaining notes are on the crystal's structure and ground state.", "Learned potentials relaxed some other structures of this formula and put them higher, and DFT didn't calculate them, so one may still be lower."]}, "run_times": {"this_property": ["r²SCAN single point with electric field gradients (18 atoms, 128 k-points): 8 s on 16 vCPUs (AMD EPYC).", "r²SCAN single point (18 atoms, 128 k-points): 11 s on 16 vCPUs (AMD EPYC).", "Together these used 5.1 vCPU-minutes."]}}